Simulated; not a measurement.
{"formula": "Li5NbO5", "space_group": "C2/c", "property": "Seebeck coefficient against doping and temperature", "of": {"carriers": "holes"}, "method": {"name": "Boltzmann equation at a constant relaxation time, on HSE06's bands with spin–orbit coupling, as our own script fitted them to its levels and r²SCAN's", "program": "The DFT code and BoltzTraP2 26.3.1", "known_error": "In our only tests with gaps over 1 eV in r²SCAN, on three oxides and TiCoSb, whose gaps reach 2.2 eV, it fell short of all 14 measured coefficients, typically by a third. Our checks add no k-points between the lines that a note describes, so a value can occasionally be off by several times what they show, above all where many bands cross near an edge, as in a supercell."}, "notes": ["Each mass is that of one parabolic band with as many holes and the same conductivity or Seebeck coefficient.", "While one sign of carrier conducts, the coefficient depends on how the relaxation time changes with energy, and not on its length. The second set of values has scattering in proportion to the density of states, which in doped crystals missed measurements by more, nearly always falling short, and sometimes had the wrong sign.", "Doping only moves the Fermi level in the static crystal's bands, which is crude at 10²¹ per cm³. Phonon drag and polarons are left out, and whether the crystal can be so doped or so heated isn't calculated.", "The remaining notes are on the crystal's structure and ground state.", "In a wide-gap oxide of Ti, V, Nb, Ta, Mo or W, the gap in r²SCAN is typically 0 to 15% below the measured edge of absorption, by our tests."], "caution": "Some of these results are doubtful; see the notes after them.", "structure": {"cell": {"a": 5.66, "b": 9.209, "c": 8.948, "beta": 104.25}, "sites": [["Li", "4e", 0, 0.1694, 0.25], ["Li", "8f", 0.1243, 0.3253, 0.0598], ["Li", "8f", 0.1583, 0.1138, 0.5422], ["Nb", "4e", 0, 0.5872, 0.25], ["O", "4e", 0, 0.3852, 0.25], ["O", "8f", 0.1584, 0.3306, 0.6064], ["O", "8f", 0.1863, 0.1123, 0.0878]], "relaxed_in": "r²SCAN", "starting_structure": "a calculated one from the Alexandria database"}, "values": {"net_doping_per_cm3": [1e+18, 1e+19, 1e+20, 1e+21], "seebeck_coefficient_microvolt_per_K": {"300 K": [766, 568, 370, 176], "600 K": [829, 631, 432, 235], "900 K": [862, 664, 466, 267]}, "seebeck_coefficient_with_scattering_by_density_of_states_microvolt_per_K": {"300 K": [737, 539, 342, 156], "600 K": [805, 607, 409, 212], "900 K": [839, 641, 442, 244]}, "seebeck_coefficient_by_axis_microvolt_per_K": {"best conducting": {"300 K": [774, 576, 378, 183], "600 K": [831, 633, 434, 236], "900 K": [859, 661, 462, 263]}, "second": {"300 K": [737, 538, 340, 144], "600 K": [815, 616, 418, 225], "900 K": [868, 670, 472, 277]}, "third": {"300 K": [739, 541, 344, 162], "600 K": [855, 656, 459, 270], "900 K": [916, 717, 519, 324]}}, "conductivity_over_relaxation_time_1e18_per_ohm_m_s": {"300 K": [0.008, 0.08, 0.79, 7.6], "600 K": [0.0067, 0.067, 0.67, 6.4], "900 K": [0.0056, 0.056, 0.56, 5.4]}, "conductivity_over_relaxation_time_by_axis_1e18_per_ohm_m_s": {"best conducting": {"300 K": [0.018, 0.18, 1.8, 18], "600 K": [0.016, 0.16, 1.6, 16], "900 K": [0.014, 0.14, 1.4, 13]}, "second": {"300 K": [0.0048, 0.048, 0.47, 4.1], "600 K": [0.0033, 0.033, 0.33, 3.0], "900 K": [0.0027, 0.027, 0.27, 2.6]}, "third": {"300 K": [0.00062, 0.0062, 0.061, 0.52], "600 K": [0.00051, 0.0051, 0.051, 0.49], "900 K": [0.00052, 0.0052, 0.052, 0.52]}}, "fermi_level_below_the_valence_band_top_eV": {"300 K": [-0.17, -0.11, -0.05, 0.02], "600 K": [-0.39, -0.27, -0.15, -0.03], "900 K": [-0.63, -0.45, -0.27, -0.09]}, "conductivity_mass_in_electron_masses": {"300 K": [3.5, 3.5, 3.6, 3.7], "600 K": [4.2, 4.2, 4.2, 4.4], "900 K": [5.0, 5.0, 5.1, 5.2]}, "seebeck_mass_in_electron_masses": {"300 K": [8.2, 8.2, 8.2, 7.7], "600 K": [6.7, 6.7, 6.7, 6.5], "900 K": [5.8, 5.8, 5.8, 5.6]}, "highest_power_factor_over_relaxation_time_1e10_W_per_m_K2_s": {"300 K": 23, "600 K": 36, "900 K": 39}, "doping_at_that_power_factor_per_cm3": {"300 K": 1e+21, "600 K": 1e+21, "900 K": 1e+21}, "seebeck_coefficient_at_that_power_factor_microvolt_per_K": {"300 K": 176, "600 K": 235, "900 K": 267}, "gap_of_these_bands_eV": 5.54}, "ground_state": {"method": "r²SCAN", "program": "dft", "energy_above_hull_meV_per_atom": 32, "magnetic_order": "none"}, "notes_on_the_results": {"notes": ["The bands are r²SCAN's, corrected by a fit to HSE06's own levels at 38 k-points. Near the edges the fit misses a point that is left out of it by about 3 meV, on average.", "The bands have a gap of 5.54 eV, against a gap of 4.45 eV in r²SCAN with spin–orbit coupling.", "Within 0.3 eV of their top, the valence bands have maxima at the zone-boundary point k = (0, 1, 0.5) (one valley, shared by 2 bands), at the zone-boundary point k = (0, 1, 0) (one valley, 0.11 eV lower) and at the zone-boundary point k = (0, 1, 0) (one valley, 0.13 eV lower). Here k is in the reciprocal axes of the conventional cell. Valleys with a barrier of under 15 meV between them count as one. Where two bands cross, the interpolation can make the crossing look like a valley.", "The sums count the calculated bands' states within 1.2 eV of the band edges, with BoltzTraP2's limit on the Fermi function's argument (fd._FD_XMAX) set to 60. For the second set, our script finds the mean squared velocity at each energy in bins of 0.005 meV, on up to eight randomly shifted k-meshes.", "BoltzTraP2 interpolated the bands from 504 k-points that symmetry leaves distinct, and misses further points near the edges by about 1 meV. The crystal's lattice planes lie up to 8.7 Å apart, so each k-point near a band edge was put on a line of 16 across the zone, at right angles to those planes. As a check, the sums were repeated with lines of half as many, and with a Fourier series that is smoother from one line to the next, each time with other random shifts. That changes the given tables of Seebeck coefficients and conductivities by 4% or less, with a coefficient's size taken as at least 86 μV/K and at most 500.", "The values without an axis are for grains of all orientations side by side. In so low a symmetry the axes are the conductivity's principal ones, which are found anew at each doping and temperature. It can conduct under 5% as well along the third as it does at best, so the coefficient there is of little use.", "The highest power factor is sought among the dopings of 10¹⁷ to 10²¹ per cm³ that give the coefficient the carriers' own sign, and leave the Fermi level within 0.5 eV of the gap. At 300, 600 and 900 K it is still rising at one of those limits.", "The remaining notes are on the crystal's structure and ground state.", "Another structure of this formula, one from the Materials Project in space group C2/m, lies 22 meV per atom below the crystal."]}, "run_times": {"this_property": ["r²SCAN+SOC single point with band energies, 4 runs (22 atoms, 45 k-points): from 10 s (bands at 8 k-points) to 30 s (bands at 78 k-points) on 16 vCPUs (AMD EPYC), summing to 89 s.", "Gaussian-process model of a hybrid's correction to the bands, 3 runs: 2 s each on 4 vCPUs (AMD EPYC), summing to 6 s.", "HSE06+SOC single point with band energies, 2 runs (22 atoms, 18 k-points, light settings): 54 s (bands at 12 k-points) and 1.7 min (bands at 18 k-points) on 16 vCPUs (AMD EPYC).", "r²SCAN+SOC single point with band energies, 3 runs (22 atoms, 45 k-points, bands at 110 k-points): 58 to 72 s each on 16 vCPUs (Intel Xeon), summing to 3.1 min.", "BoltzTraP2, band interpolation and Boltzmann transport, 3 runs (22 atoms, 18 bands): from 22 s (256 irreducible k-points) to 34 s (504 irreducible k-points) on 4 vCPUs (AMD EPYC), summing to 85 s.", "BoltzTraP2, band interpolation and search for valleys (22 atoms, 18 bands, 180 irreducible k-points): 3 s on 4 vCPUs (AMD EPYC).", "Together these used 2.0 vCPU-hours."]}}